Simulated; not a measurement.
{"formula": "Ti4NiIr3", "space_group": "I4/mmm", "property": "surface energy and work function", "of": {"face": "(1 0 1)", "termination": "half a plane of Ni, with Ti at 0.49 Å beneath it as cut"}, "method": {"name": "r²SCAN on a slab", "program": "dft", "known_error": "In our r²SCAN tests on four faces of Fe and Ni, work functions were 0.25 to 1.0 eV too low, and Fe's mean surface energy matched measurement; other magnets' are untested."}, "notes": ["The slab was started in the crystal's magnetic order, and no other was tried at the face.", "The surface stress is rough: in our test on one face of a metal, it went from 0.8 to 1.9 N/m with the mesh and the thickness.", "The moments are sizes, for each element's outermost atoms, however deep those lie. Each is within a sphere whose radius is about 0.4 of its atom's shortest bond, so a change in that bond at the face changes the value by that alone.", "The cut leaves half of one plane on each side, and a face that ends in a whole plane can have very different values.", "The cut breaks 20.5 Ti–Ir (2.66 to 2.71 Å), 17.0 Ti–Ti (2.93 to 3.33 Å), 13.6 Ti–Ni (2.66 Å), 6.8 Ir–Ir (2.93 Å) and 6.8 Ni–Ir (2.93 Å) bonds per nm², for the two new faces together.", "The slab is bare and stoichiometric. A learned potential (PET-OMat) chose its cut and starting positions, from which r²SCAN relaxed it, with its middle held. A reconstruction may have been missed, and no other thickness was tried.", "The values leave out spin–orbit coupling."], "caution": "The crystal's structure or ground state is in some doubt; see the notes after the results.", "values": {"surface_energy_J_per_m2": 2.15, "work_function_eV": 3.85, "tensile_surface_stress_averaged_over_directions_N_per_m": 3.7, "outer_atoms_move_out_from_slab_middle_A": {"Ni": -0.48}, "moment_within_spheres_of_topmost_atoms_μB": {"Ni": 0.02}, "their_moment_within_spheres_in_the_crystal_μB": {"Ni": 0.36}}, "structure": {"cell": {"a": 4.144, "c": 13.539}, "sites": [["Ti", "8g", 0, 0.5, 0.123], ["Ni", "2a", 0, 0, 0], ["Ir", "2b", 0, 0, 0.5], ["Ir", "4e", 0, 0, 0.2477]], "relaxed_in": "r²SCAN", "starting_structure": "a calculated one from the Alexandria database", "slab": {"atoms": 96, "thickness_A": 11.9, "surface_cell": {"a": 8.29, "b": 14.16, "gamma": 90.0}}}, "ground_state": {"method": "r²SCAN", "program": "dft", "energy_above_hull_meV_per_atom": 47, "magnetic_order": "antiferromagnetic", "kind_of_order_is_decided_in_this_method": false}, "notes_on_the_results": {"notes": ["Another cut of this face gives 2.15 J/m², as the mean of its two sides.", "The remaining notes are on the crystal's structure and ground state.", "The magnetic order is undecided, since the lowest states are too close to rank with confidence. DFT often gives a metal weak moments that the real one lacks, so this one's may not be real."]}, "run_times": {"this_property": ["The learned potential PET-OMat, first guess at the structure, which DFT may not use (16 atoms): 9 s on 4 vCPUs (AMD EPYC).", "The learned potential PET-OMat, screening and relaxations of candidate slabs, 3 runs (at most 96 atoms): from 45 s (1 face) to 3.7 min (13 faces) on 16 vCPUs, summing to 6.2 min.", "r²SCAN relaxation in a fixed cell, 5 runs (spin-polarised, cell with vacuum): from 49 s (16 atoms, 81 k-points, 4 steps) to 11 min (96 atoms, 15 k-points, 8 steps) on 16 vCPUs, summing to 19 min.", "r²SCAN single point, 8 runs: from 21 s (16 atoms, 980 k-points) to 18 min (96 atoms, 28 k-points, spin-polarised, cell with vacuum) on 16 vCPUs, summing to 37 min.", "r²SCAN single point (16 atoms, 196 k-points, cell with vacuum): 2.1 min on 4 vCPUs (Intel Xeon).", "Together these used 17 vCPU-hours.", "These runs were for 4 cuts of its faces together."]}}